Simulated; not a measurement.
{"formula": "ZrNiSn", "space_group": "F-43m", "property": "the elastic constants, and the bulk, shear and Young's moduli", "method": {"name": "small strains, starting from the crystal as relaxed in BLYP", "program": "our DFT code", "run_in": "BLYP", "as_run": ["Our DFT code strained the relaxed crystal, in BLYP."], "in_general": "The cell is strained slightly along each independent direction, its atoms are relaxed, and the elastic constants are read from the stresses, in the ground state's own method and magnetic order. The moduli are Hill's means for a dense polycrystal at 0 K. They say how a perfect crystal gives at first, and nothing of when it yields or breaks. Our DFT code, VASP or ABINIT gives the forces and stresses, and our own scripts fit the constants to them. Outside our DFT code they also relax the atoms, and they correct VASP's stress for its cutoff."}, "notes": ["Our DFT code strained the relaxed crystal, in BLYP."], "values": {"bulk_modulus_in_GPa": 108, "shear_modulus_in_GPa": 64, "Young's_modulus_in_GPa": 159}, "structure": {"cell": {"a": 6.239}, "sites": [["Zr", "4a", 0, 0, 0], ["Ni", "4c", 0.25, 0.25, 0.25], ["Sn", "4b", 0.5, 0.5, 0.5]], "relaxed_in": "BLYP", "starting_structure": "a calculated one from the Materials Project"}, "notes_on_the_results": {"notes": ["Elastic constants in GPa (atoms relaxed under strains of about 1%): C₁₁ = 201, C₁₂ = 61.2, C₄₄ = 59.6.", "A polycrystal, by Hill's mean: bulk modulus 108 GPa, shear modulus 63.5 GPa, Young's modulus 159 GPa, Poisson's ratio 0.25."]}, "run_times": {"this_calculation": ["Our DFT code, BLYP relaxation in a fixed cell for the elastic constants, 2 runs (3 atoms, 1,024 k-points, 5 steps): 48 to 51 s each on 4 vCPUs (AMD EPYC)."]}}